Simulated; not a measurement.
{"material": "amorphous Al₀.₆La₀.₄O₁.₅ on GaN", "family": "amorphous insulators on GaN and silicon carbide", "design": {"channel": "GaN", "host": "Al", "guest": "La", "share": 0.4, "nitrogen": 0}, "what": "one cell of amorphous Al₀.₆La₀.₄O₁.₅", "formula": "Al25La17O63", "method": "Quenched from the melt with the learned potential PET-MAD, which also gave the vibrations, and relaxed with its cell in r²SCAN (our DFT code). The gap with vibrations is from one snapshot, so its difference from the gap at rest is noisy. A gap is at Γ. It passes over one filled level for every 20 anions, and up to as many empty ones that are spread over fewer than ten atoms. The optical permittivity is from r²SCAN in VASP.", "check_against_measurements": {"summary": "Barriers for holes were compared with 18 photoemission values from three groups, mostly of simple oxides on GaN. A change of insulator within one group's values was 0.63 eV off, against 1.03 eV for predicting no change, but among the metal oxides alone it was hardly better than predicting no change. Barriers for electrons failed the same check (1.6 eV off, no better than no change), and oxynitrides, the interface's own dipole and the other properties are unchecked.", "properties": {"barrier for holes": {"bar": "missed, with an error in a change of 0.63 eV, where 0.5 was allowed and predicting no change gives 1.03", "least_change_taken_as_resolved": "0.65 eV"}}, "failed": {"barrier for electrons": "an error in a change of 1.63 eV, against a bar of 0.50 and 1.60 for predicting no change"}}, "known_limit": "Against 12 measured cases on GaN and SiC, ten of this method's conduction edges were within about 0.8 eV, as often high as low. MgO's was about 3 eV too low, and that of an oxide of Al and Ti 1.5 eV too high. So a change in the barrier for electrons between insulators was no better than predicting none.", "caveats": ["By our own rule, a cell is partly crystallised if its cations' strongest Bragg peak is over half a perfect crystal's. Glassy ones have 0.15 to 0.4 of it, and some lie between.", "The hybrid's gaps of these glasses can miss those of real films by about 2 eV either way. Silica's is 9.9 eV against a measured 8.9 (Afanas'ev and Stesmans, 2000), and MgO's barriers on GaN are 2.3 eV for holes and 0.1 for electrons, against a measured 1.2 and 2.8 (Supardan and colleagues, 2019)."], "quench_ps": 13.8, "partly_crystallised": false, "density_g_cm3": 4.376, "optical_permittivity_zz": 3.227, "gap_ev": {"r2scan": 4.285, "hse06": 5.285, "dielectric_dependent_pbe0": 6.564, "dielectric_dependent_pbe0_with_vibrations": 6.291}, "cations": {"Al": {"anions_around": 4.16, "median_bond_angstrom": 1.768}, "La": {"anions_around": 6.824, "median_bond_angstrom": 2.494}}, "largest_force_left_ev_angstrom": 0.045, "structure_from_learned_potential": {"lattice_angstrom": [[11.504, 0.0, 0.0], [0.0, 11.504, 0.0], [0.0, 0.0, 11.504]], "sites_fractional": [["O", 0.3812, 0.0307, 0.8385], ["O", 0.4535, 0.4919, 0.4979], ["O", 0.4907, 0.9532, 0.213], ["O", 0.9478, 0.9677, 0.2492], ["O", 0.7991, 0.5144, 0.859], ["O", 0.1713, 0.3898, 0.0176], ["La", 0.1662, 0.0355, 0.558], ["La", 0.4523, 0.2865, 0.5422], ["Al", 0.805, 0.6507, 0.7947], ["O", 0.6647, 0.339, 0.5047], ["Al", 0.5647, 0.2689, 0.0525], ["O", 0.3635, 0.424, 0.8578], ["O", 0.2704, 0.9003, 0.6564], ["La", 0.589, 0.0426, 0.8339], ["La", 0.3758, 0.8128, 0.5052], ["O", 0.7391, 0.9415, 0.153], ["Al", 0.1694, 0.4131, 0.484], ["La", 0.7534, 0.3621, 0.7025], ["O", 0.6797, 0.7379, 0.817], ["O", 0.1739, 0.443, 0.6306], ["Al", 0.357, 0.541, 0.3856], ["Al", 0.5973, 0.9773, 0.1068], ["Al", 0.4605, 0.5363, 0.9409], ["O", 0.0538, 0.6474, 0.5707], ["O", 0.3229, 0.6443, 0.6162], ["O", 0.5463, 0.4426, 0.6966], ["Al", 0.8986, 0.0548, 0.3681], ["O", 0.1508, 0.2023, 0.2342], ["O", 0.1426, 0.0056, 0.0436], ["O", 0.9286, 0.442, 0.6737], ["Al", 0.6435, 0.7421, 0.9664], ["O", 0.3493, 0.4915, 0.2403], ["O", 0.2935, 0.8098, 0.8814], ["O", 0.4236, 0.6781, 0.3635], ["La", 0.1012, 0.8888, 0.8908], ["O", 0.2376, 0.7543, 0.1807], ["Al", 0.3316, 0.159, 0.7773], ["O", 0.5625, 0.4047, 0.9453], ["O", 0.9796, 0.009, 0.4865], ["Al", 0.4946, 0.3633, 0.8138], ["O", 0.7107, 0.9071, 0.6331], ["O", 0.539, 0.938, 0.4535], ["O", 0.3322, 0.5992, 0.0061], ["La", 0.821, 0.7629, 0.2542], ["Al", 0.932, 0.4812, 0.3281], ["Al", 0.8154, 0.2123, 0.9498], ["Al", 0.1853, 0.5911, 0.6517], ["O", 0.0047, 0.5992, 0.0222], ["O", 0.3136, 0.9895, 0.3838], ["O", 0.1688, 0.6197, 0.801], ["La", 0.703, 0.2534, 0.3229], ["O", 0.0032, 0.6293, 0.3073], ["Al", 0.3612, 0.8952, 0.7768], ["La", 0.4342, 0.7195, 0.1702], ["O", 0.5633, 0.6811, 0.594], ["O", 0.5004, 0.873, 0.725], ["O", 0.01, 0.408, 0.2084], ["O", 0.5609, 0.6244, 0.019], ["O", 0.8879, 0.0908, 0.0131], ["O", 0.8573, 0.5399, 0.4527], ["O", 0.7503, 0.0584, 0.4104], ["O", 0.9546, 0.8484, 0.0546], ["Al", 0.6195, 0.7905, 0.6842], ["Al", 0.3001, 0.66, 0.8665], ["O", 0.2994, 0.1669, 0.6306], ["O", 0.2883, 0.3365, 0.4291], ["O", 0.1489, 0.8158, 0.4257], ["O", 0.7273, 0.2857, 0.0492], ["La", 0.0808, 0.1925, 0.0332], ["O", 0.9246, 0.7385, 0.8389], ["Al", 0.2923, 0.3296, 0.951], ["La", 0.3567, 0.2853, 0.2396], ["O", 0.7783, 0.8202, 0.4326], ["La", 0.6517, 0.5632, 0.4294], ["O", 0.6568, 0.6507, 0.2523], ["O", 0.563, 0.3352, 0.1927], ["O", 0.9393, 0.2948, 0.9138], ["La", 0.9193, 0.8544, 0.6096], ["La", 0.1662, 0.9283, 0.238], ["O", 0.4897, 0.1711, 0.3651], ["O", 0.2272, 0.2184, 0.8695], ["Al", 0.9178, 0.7168, 0.9902], ["O", 0.0361, 0.3763, 0.4203], ["Al", 0.9216, 0.5624, 0.5844], ["O", 0.7879, 0.4413, 0.2735], ["O", 0.9127, 0.1966, 0.313], ["O", 0.0418, 0.9613, 0.7194], ["O", 0.7742, 0.6996, 0.0366], ["O", 0.8181, 0.6584, 0.6447], ["Al", 0.4613, 0.0204, 0.349], ["Al", 0.6883, 0.9366, 0.478], ["La", 0.1591, 0.5548, 0.1494], ["Al", 0.1017, 0.6741, 0.4189], ["O", 0.4407, 0.6203, 0.8069], ["Al", 0.4616, 0.5748, 0.6506], ["La", 0.7213, 0.4887, 0.0874], ["O", 0.2044, 0.5571, 0.4168], ["O", 0.578, 0.8757, 0.9915], ["O", 0.5819, 0.1109, 0.0304], ["La", 0.0244, 0.4641, 0.8607], ["Al", 0.8816, 0.9748, 0.1085], ["O", 0.4007, 0.2679, 0.0386], ["Al", 0.0366, 0.283, 0.2945], ["O", 0.7335, 0.1926, 0.8189], ["O", 0.4794, 0.2215, 0.7682]]}, "structure_after_r2scan": {"lattice_angstrom": [[11.226, 0.17, -0.188], [0.17, 11.565, 0.118], [-0.188, 0.118, 11.828]], "sites_fractional": [["O", 0.3388, 0.0341, 0.8237], ["O", 0.5185, 0.4428, 0.426], ["O", 0.4864, 0.9727, 0.2126], ["O", 0.9478, 0.9853, 0.2432], ["O", 0.8174, 0.5262, 0.8603], ["O", 0.1689, 0.393, 0.032], ["La", 0.171, 0.0338, 0.5466], ["La", 0.445, 0.292, 0.5569], ["Al", 0.8183, 0.6609, 0.7923], ["O", 0.6581, 0.2703, 0.5651], ["Al", 0.5681, 0.2652, 0.063], ["O", 0.3578, 0.4382, 0.8757], ["O", 0.293, 0.8932, 0.6256], ["La", 0.5672, 0.0568, 0.8425], ["La", 0.3593, 0.7836, 0.4794], ["O", 0.7428, 0.9474, 0.1384], ["Al", 0.1824, 0.4195, 0.4658], ["La", 0.7566, 0.351, 0.7099], ["O", 0.6842, 0.7412, 0.8183], ["O", 0.2088, 0.4237, 0.6101], ["Al", 0.3815, 0.5031, 0.3597], ["Al", 0.5927, 0.9789, 0.107], ["Al", 0.4621, 0.5412, 0.9583], ["O", 0.0626, 0.6166, 0.5587], ["O", 0.3362, 0.6236, 0.6156], ["O", 0.5336, 0.4478, 0.7039], ["Al", 0.8905, 0.0519, 0.3658], ["O", 0.1302, 0.211, 0.2442], ["O", 0.154, 0.0215, 0.0554], ["O", 0.9411, 0.4267, 0.6784], ["Al", 0.6433, 0.7424, 0.9653], ["O", 0.3474, 0.4669, 0.2182], ["O", 0.2713, 0.8118, 0.8538], ["O", 0.4379, 0.6472, 0.3515], ["La", 0.0987, 0.9255, 0.8918], ["O", 0.2394, 0.7548, 0.1942], ["Al", 0.3025, 0.1742, 0.7743], ["O", 0.5653, 0.4059, 0.9521], ["O", 0.9782, 0.9978, 0.4784], ["Al", 0.4866, 0.3714, 0.8246], ["O", 0.7182, 0.897, 0.6222], ["O", 0.5355, 0.9051, 0.4468], ["O", 0.3271, 0.6155, 0.008], ["La", 0.8185, 0.7664, 0.2397], ["Al", 0.9143, 0.5, 0.3231], ["Al", 0.8098, 0.2104, 0.9564], ["Al", 0.1985, 0.5663, 0.6473], ["O", 0.0056, 0.5969, 0.0226], ["O", 0.3073, 0.9803, 0.376], ["O", 0.1748, 0.5992, 0.7885], ["La", 0.6773, 0.2464, 0.3697], ["O", 0.0033, 0.6274, 0.3097], ["Al", 0.3525, 0.8988, 0.7611], ["La", 0.4482, 0.7391, 0.1643], ["O", 0.5628, 0.6893, 0.6092], ["O", 0.5069, 0.8883, 0.7471], ["O", 0.9457, 0.3988, 0.2089], ["O", 0.5711, 0.6235, 0.0278], ["O", 0.8985, 0.0885, 0.0034], ["O", 0.8432, 0.5052, 0.4588], ["O", 0.7385, 0.0381, 0.3982], ["O", 0.9699, 0.853, 0.0585], ["Al", 0.6195, 0.8044, 0.6898], ["Al", 0.2922, 0.6627, 0.8657], ["O", 0.2784, 0.1768, 0.6288], ["O", 0.3077, 0.3526, 0.4112], ["O", 0.1426, 0.8042, 0.4315], ["O", 0.7292, 0.2813, 0.0586], ["La", 0.0776, 0.205, 0.0504], ["O", 0.9339, 0.753, 0.8416], ["Al", 0.2896, 0.3363, 0.96], ["La", 0.3583, 0.2611, 0.2405], ["O", 0.7895, 0.7993, 0.4334], ["La", 0.6454, 0.6113, 0.4126], ["O", 0.6264, 0.7406, 0.2571], ["O", 0.5618, 0.2875, 0.2097], ["O", 0.9239, 0.3096, 0.9325], ["La", 0.9357, 0.8418, 0.5997], ["La", 0.1601, 0.9272, 0.2366], ["O", 0.4818, 0.1554, 0.3931], ["O", 0.2096, 0.2425, 0.8707], ["Al", 0.9289, 0.7265, 0.9886], ["O", 0.045, 0.392, 0.4038], ["Al", 0.9236, 0.541, 0.5813], ["O", 0.7796, 0.5557, 0.2506], ["O", 0.8937, 0.2023, 0.3438], ["O", 0.057, 0.9607, 0.7075], ["O", 0.7834, 0.7089, 0.032], ["O", 0.839, 0.6504, 0.6476], ["Al", 0.4608, 0.009, 0.3558], ["Al", 0.69, 0.914, 0.4708], ["La", 0.1703, 0.5638, 0.1542], ["Al", 0.1063, 0.6622, 0.4166], ["O", 0.445, 0.6319, 0.8259], ["Al", 0.4741, 0.5934, 0.6857], ["La", 0.7796, 0.4793, 0.0633], ["O", 0.2251, 0.5587, 0.4022], ["O", 0.5647, 0.8697, 0.0033], ["O", 0.5799, 0.1102, 0.0263], ["La", 0.032, 0.4619, 0.8631], ["Al", 0.8864, 0.9785, 0.1035], ["O", 0.4011, 0.2671, 0.0427], ["Al", 0.0101, 0.2883, 0.3008], ["O", 0.7242, 0.1927, 0.8311], ["O", 0.4529, 0.2334, 0.7805]]}, "run_times": ["r²SCAN and HSE06 on the channel's crystal in our DFT code (4 atoms): 11 s on 16 vCPUs (Intel Xeon).", "melt, quench and vibrations of the glass with PET-MAD, 6 runs (105 atoms): 1,071 to 1,302 s each on 4 vCPUs (Intel Xeon).", "r²SCAN relaxation of the glass in our DFT code, 6 runs (105 atoms): 210 to 512 s each on 16 vCPUs (AMD EPYC, Intel Xeon).", "levels of the glass in our DFT code, once with HSE06 and twice with dielectric-dependent PBE0, 6 runs (105 atoms): 208 to 375 s each on 16 vCPUs (AMD EPYC).", "melt and quench of the insulator on the channel with PET-MAD, 10 runs (292 atoms): 674 to 2,848 s each on 16 vCPUs (AMD EPYC, Intel Xeon).", "r²SCAN relaxation of the stack in our DFT code, 10 runs (382 atoms): 507 to 1,416 s each on 16 vCPUs (AMD EPYC, Intel Xeon)."]}